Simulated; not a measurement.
{"formula": "RbAgMgSe2", "space_group": "Cmme", "property": "effective masses", "method": {"name": "r²SCAN+rVV10 without spin–orbit coupling or phonons, as the bare bands' conductivity masses, averaged over each edge's carriers at 300 K", "program": "The DFT code and BoltzTraP2 26.3.1", "known_error": "In our tests against HSE06 with spin–orbit coupling, r²SCAN's mean masses were 8% off for the electrons of 12 semiconductors and 13% off for the holes of nine, which were mostly too light."}, "notes": ["A carrier's mass is the harmonic mean over directions.", "The distance to the next band is the least at one k-point, among the states within 0.1 eV of the edge.", "The remaining notes are on the crystal's structure and ground state.", "r²SCAN+rVV10 puts Cu's and Ag's filled d levels too high, so such a compound's gap is typically 0.6 to 1.1 eV too narrow, and can close."], "values": {"electron_mass_mₑ": 0.39, "electron_masses_by_direction_mₑ": {"along b": 0.27, "along a": 0.35, "along c": 0.79}, "electron_density_of_states_mass_mₑ": 0.44, "effective_density_of_conduction_states_at_300_K_per_cm3": 7.3e+18, "conduction_bottom_at": "Γ", "distance_to_the_next_conduction_band_eV": 0.4, "hole_mass_mₑ": 0.73, "hole_masses_by_direction_mₑ": {"along a": 0.35, "along c": 1.2, "along b": 2.5}, "hole_density_of_states_mass_mₑ": 0.97, "effective_density_of_valence_states_at_300_K_per_cm3": 2.4e+19, "valence_top_at": "Γ", "distance_to_the_next_valence_band_eV": 0.5}, "structure": {"cell": {"a": 6.257, "b": 14.265, "c": 6.259}, "sites": [["Rb", "4g", 0, 0.25, 0.2275], ["Ag", "4c", 0, 0, 0], ["Mg", "4b", 0.25, 0, 0.5], ["Se", "8m", 0, 0.1143, 0.7035]], "relaxed_in": "r²SCAN+rVV10", "starting_structure": "a calculated one from the Alexandria database"}, "ground_state": {"method": "r²SCAN+rVV10", "program": "dft", "energy_above_hull_meV_per_atom": 19, "magnetic_order": "none"}, "run_times": {"this_property": ["r²SCAN+rVV10 single point with band energies (10 atoms, 36 k-points, bands at 42 k-points): 37 s on 4 vCPUs (Intel Xeon).", "r²SCAN+rVV10 single point with band energies, 5 runs (10 atoms, 36 k-points): from 12 s (bands at 320 k-points) to 21 s (bands at 153 k-points) on 16 vCPUs (Intel Xeon), summing to 78 s.", "BoltzTraP2, band interpolation and Boltzmann transport (10 atoms, 3 bands, 610 irreducible k-points): 17 s on 4 vCPUs (AMD EPYC).", "Together these used 24 vCPU-minutes."]}}